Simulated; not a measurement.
{"formula": "SrLa4N5", "space_group": "Immm", "property": "electric field gradients and quadrupole couplings", "method": {"name": "r²SCAN", "program": "dft", "known_error": "In our tests on 74 crystals, none a known magnet or with a U, 83 quadrupole couplings lay typically 10% from the measured ones, but small ones can be far off, and in four salts with nearly degenerate d orbitals Fe's Mössbauer splittings were mostly 1.6 to 3 times too large."}, "notes": ["The gradients are for atoms at rest. Vzz is the tensor's principal value of largest size. A coupling is the size of eQVzz/h, for the isotope's tabulated quadrupole moment Q (Stone, IAEA, INDC(NDS)-0833, 2021). A site's number counts its element's sites in the structure's order.", "The gradients are those of the magnetic state, whose order, uneven filling of the orbitals or slight distortion can give a site a gradient or an asymmetry that the structure's symmetry forbids. Where it makes a site's atoms differ, the largest is given. An NQR line leaves out the hyperfine field of that order, which would split it."], "caution": "Some of these results are doubtful; see the notes after them.", "structure": {"cell": {"a": 3.728, "b": 5.343, "c": 18.648}, "sites": [["Sr", "2a", 0, 0, 0], ["La", "4i", 0, 0, 0.1979], ["La", "4i", 0, 0, 0.4007], ["N", "2d", 0.5, 0, 0.5], ["N", "4j", 0.5, 0, 0.1115], ["N", "4j", 0.5, 0, 0.3068]], "relaxed_in": "r²SCAN", "starting_structure": "a calculated one from the Alexandria database"}, "values": {"sites": {"Sr": {"Vzz_1e21_V_per_m2": 4.94, "asymmetry": 0.91, "isotope": "87Sr", "quadrupole_coupling_size_MHz": 36.4, "highest_NQR_line_MHz": 5.64}, "La1": {"Vzz_1e21_V_per_m2": -3.74, "asymmetry": 0.71, "isotope": "139La", "quadrupole_coupling_size_MHz": 18.6, "highest_NQR_line_MHz": 3.78}, "La2": {"Vzz_1e21_V_per_m2": -2.14, "asymmetry": 0.92, "isotope": "139La", "quadrupole_coupling_size_MHz": 10.6, "highest_NQR_line_MHz": 2.07}, "N1": {"Vzz_1e21_V_per_m2": 0.9, "asymmetry": 0.88, "Vzz_axis": "along c", "isotope": "14N", "quadrupole_coupling_size_MHz": 0.446, "highest_NQR_line_MHz": 0.433}, "N2": {"Vzz_1e21_V_per_m2": -0.39, "asymmetry": 0.6, "Vzz_axis": "along a", "isotope": "14N", "quadrupole_coupling_size_MHz": 0.195, "highest_NQR_line_MHz": 0.175}, "N3": {"Vzz_1e21_V_per_m2": -1.14, "asymmetry": 0.2, "Vzz_axis": "along b (towards a neighbouring La)", "isotope": "14N", "quadrupole_coupling_size_MHz": 0.566, "highest_NQR_line_MHz": 0.453}}}, "ground_state": {"method": "r²SCAN", "program": "dft", "energy_above_hull_meV_per_atom": 61, "magnetic_order": "ferromagnetic", "kind_of_order_is_decided_in_this_method": false}, "notes_on_the_results": {"notes": ["By Löwdin's projections, N1's p orbital along the axis of Vzz holds 1.32 electrons, and the two across it 1.39 each on average; N2's p orbital along the axis of Vzz holds 1.37 electrons, and the two across it 1.37 each on average; N3's p orbital along the axis of Vzz holds 1.41 electrons, and the two across it 1.35 each on average. These counts move charge from anions to cations, so they compare only between sites with like neighbours, and to about 0.03 electron. In our tests an imbalance of under 0.2 electron followed the gradient poorly.", "At Sr, La1 and La2, a coarser mesh of k-points may change the gradient by up to a quarter, or by 0.04 × 10²¹ V/m² where it is small.", "Where the asymmetry is near 1, Vzz's sign and axis say little.", "The remaining notes are on the crystal's structure and ground state.", "The magnetic order is undecided, since the lowest states are too close to rank with confidence. DFT often gives a metal weak moments that the real one lacks, so this one's may not be real."]}, "run_times": {"this_property": ["r²SCAN single point with electric field gradients, 2 runs (10 atoms, spin-polarised): 47 s (1,200 k-points) and 1.9 min (2,592 k-points) on 16 vCPUs (AMD EPYC).", "r²SCAN single point (10 atoms, 480 k-points, spin-polarised): 33 s on 16 vCPUs (AMD EPYC).", "Together these used 51 vCPU-minutes."]}}